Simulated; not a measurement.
{"formula": "K3Ti(O2)2F3", "space_group": "Cmcm", "property": "elastic stiffness", "method": {"name": "r²SCAN, from the stresses under strains of about 1% with the atoms relaxed, at 0 K", "program": "dft", "known_error": "In our tests of r²SCAN on semiconductors and insulators without moments, the bulk modulus was typically 6% from the measured one (167 crystals), and the shear modulus 4%, mostly too high (57)."}, "notes": ["The constants are the independent ones, in Voigt's notation, with x along a and y in the plane of a and b.", "The first three moduli are a polycrystal's, as Hill's means of Reuss's and Voigt's bounds, and they give the sound speeds and the Debye temperature. The hydrostatic bulk modulus is a single crystal's, in the limit of zero pressure. The minimum conductivity is Cahill's estimate of what vibrations alone would carry in the same solid fully disordered, at high temperature, and isn't the crystal's.", "An elastically stable crystal can still have unstable vibrations.", "The remaining notes are on the crystal's structure and ground state.", "In a wide-gap oxide of Ti, V, Nb, Ta, Mo or W, the gap in r²SCAN is typically 0 to 15% below the measured edge of absorption, by our tests."], "structure": {"cell": {"a": 9.348, "b": 8.199, "c": 8.837}, "sites": [["K", "4c", 0, 0.2018, 0.25], ["K", "8e", 0.2983, 0, 0], ["Ti", "4c", 0, 0.7608, 0.25], ["O", "8g", 0.1445, 0.9246, 0.25], ["O", "8g", 0.2111, 0.7627, 0.25], ["F", "4c", 0, 0.5191, 0.25], ["F", "8f", 0, 0.2613, 0.5319]], "relaxed_in": "r²SCAN", "starting_structure": "a measured one from the Crystallography Open Database"}, "values": {"bulk_modulus_GPa": 39.9, "shear_modulus_GPa": 19.3, "young_modulus_GPa": 49.8, "poisson_ratio": 0.29, "elastically_stable": true, "elastic_constants_GPa": {"C11": 67.9, "C12": 16.7, "C13": 29.9, "C22": 67.9, "C23": 23.6, "C33": 89.8, "C44": 13.0, "C55": 19.6, "C66": 15.7}, "density_g_per_cm3": 2.81, "hydrostatic_bulk_modulus_GPa": 39.2, "bulk_modulus_bounds_GPa": [39.2, 40.7], "shear_modulus_bounds_GPa": [18.5, 20.0], "universal_anisotropy_index": 0.45, "bulk_over_shear_modulus": 2.08, "young_moduli_along_x_y_z_GPa": [56.7, 60.3, 72.5], "linear_compressibilities_along_x_y_z_per_TPa": [9.91, 10.5, 5.07], "longitudinal_sound_speed_km_per_s": 4.84, "transverse_sound_speed_km_per_s": 2.62, "mean_sound_speed_km_per_s": 2.92, "debye_temperature_K": 350, "minimum_lattice_thermal_conductivity_W_per_m_K": 0.91}, "ground_state": {"method": "r²SCAN", "program": "dft", "energy_above_hull_meV_per_atom": 68, "magnetic_order": "none"}, "notes_on_the_results": {"notes": ["The remaining notes are on the crystal's structure and ground state.", "The crystal's relaxation began in space group Cmc2_1 with 22 atoms in the primitive cell, and ended within 0.03 Å of the higher symmetry of space group Cmcm."]}, "run_times": {"this_property": ["r²SCAN relaxation in a fixed cell for the elastic constants, 7 runs (22 atoms, 60 k-points): from 9 s (1 step) to 26 s (5 steps) on 16 vCPUs (AMD EPYC), summing to 2.2 min."]}}